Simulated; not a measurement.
{"formula": "Nb2SbO7F", "space_group": "Cmmm", "property": "spin–orbit splittings at the band edges", "method": {"name": "r²SCAN with spin–orbit coupling", "program": "dft", "known_error": "In our tests on 11 semiconductors with no atom heavier than tellurium, r²SCAN's split-off energies were typically 5% under the measured ones (in Carrier and Wei, arXiv:cond-mat/0403409), while its gaps are usually too narrow, and its spin splittings have had only one test against measurement (Sakano et al., arXiv:1205.3005)."}, "notes": ["The bands, and so the gap, were made self-consistent with spin–orbit coupling, with no atom moved.", "The crystal has an inversion, which with time reversal keeps every level twofold, so no band's spins are split.", "Coordinates of k are in the reciprocal axes of the conventional cell.", "The remaining notes are on the crystal's structure and ground state.", "The gap in r²SCAN is typically 20 to 30% too narrow, by our tests."], "structure": {"cell": {"a": 6.45, "b": 10.726, "c": 3.817}, "sites": [["Nb", "4i", 0, 0.304, 0], ["Sb", "2a", 0, 0, 0], ["O", "2d", 0, 0, 0.5], ["O", "4j", 0, 0.3207, 0.5], ["O", "8p", 0.1871, 0.1481, 0], ["F", "2b", 0.5, 0, 0]], "relaxed_in": "r²SCAN", "starting_structure": "a calculated one, made by putting other elements into a structure from the Materials Project or the Crystallography Open Database and relaxing it with the learned potential PET-OMat"}, "values": {"r²SCAN_gap_without_the_coupling_eV": 2.16, "r²SCAN_gap_with_the_coupling_eV": 2.16, "valence_top_at": "near k = (0.33, 0, 0.5)", "conduction_bottom_at": "Γ", "valence_spin_splitting_meV": 0, "valence_spin_splitting_coefficient_α_eV_Å": 0, "conduction_spin_splitting_meV": 0, "conduction_spin_splitting_coefficient_α_eV_Å": 0}, "ground_state": {"method": "r²SCAN", "program": "dft", "energy_above_hull_meV_per_atom": 0, "magnetic_order": "none"}, "notes_on_the_results": {"notes": ["Without the coupling, neither edge is a threefold level that lies clear of the other bands, so no split-off energy is given."]}, "run_times": {"this_property": ["r²SCAN+SOC single point with band energies (11 atoms, 72 k-points, with a search for the band edges over many further k-points): 9 s on 16 vCPUs (AMD EPYC)."]}}